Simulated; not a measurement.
{"formula": "Li2CuN", "space_group": "Pnma", "property": "spin–orbit splittings at the band edges", "method": {"name": "r²SCAN with spin–orbit coupling", "program": "our DFT code", "known_error": "In our tests on 11 semiconductors with no atom heavier than tellurium, r²SCAN's split-off energies were typically 5% under the measured ones (in Carrier and Wei, arXiv:cond-mat/0403409), while its gaps are usually too narrow, and its spin splittings have had only one test against measurement (Sakano et al., arXiv:1205.3005)."}, "notes": ["The bands, and so the gap, were made self-consistent with spin–orbit coupling, with no atom moved.", "The crystal has an inversion, which with time reversal keeps every level twofold, so no band's spins are split.", "Coordinates of k are in the reciprocal axes of the conventional cell."], "caution": "The crystal's structure or ground state is in some doubt; see the notes after the results.", "structure": {"cell": {"a": 5.226, "b": 6.785, "c": 4.8}, "sites": [["Li", "8d", 0.1383, 0.0808, 0.205], ["Cu", "4c", 0.0923, 0.25, 0.7273], ["N", "4c", 0.3568, 0.25, 0.4772]], "relaxed_in": "r²SCAN", "starting_structure": "a calculated one from the Alexandria database"}, "values": {"r²SCAN_gap_without_the_coupling_eV": 0.17, "r²SCAN_gap_with_the_coupling_eV": 0.17, "valence_top_at": "near k = (0, 0.4, 0.4)", "conduction_bottom_at": "Γ", "valence_spin_splitting_meV": 0, "valence_spin_splitting_coefficient_α_eV_Å": 0, "conduction_spin_splitting_meV": 0, "conduction_spin_splitting_coefficient_α_eV_Å": 0}, "ground_state": {"method": "r²SCAN", "program": "our DFT code", "energy_above_hull_meV_per_atom": 0, "magnetic_order": "none"}, "notes_on_the_results": {"notes": ["Without the coupling, neither edge is a threefold level that lies clear of the other bands, so no split-off energy is given.", "The remaining notes are on the crystal's structure and ground state.", "An estimate puts this formula's other structure higher. It rests on a stored DFT result in VASP's r²SCAN, shifted by a fit to the scale of our DFT code's r²SCAN. Only the shift depends on a structure that a learned potential relaxed.", "In r²SCAN, a gap as narrow as this crystal's is often half the real one, or less."]}, "run_times": {"this_property": ["Our DFT code, r²SCAN+SOC single point with band energies (16 atoms, 96 k-points, with a search for the band edges over many further k-points): 12 s on 16 vCPUs (Intel Xeon)."]}}